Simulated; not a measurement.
{"formula": "Y4IrSeS2", "space_group": "P2/m", "property": "electric field gradients and quadrupole couplings", "method": {"name": "r²SCAN", "program": "dft", "known_error": "These runs use's own PAW data, which differ from the ground state's."}, "notes": ["The gradients are for atoms at rest. Vzz is the tensor's principal value of largest size. A coupling is the size of eQVzz/h, for the isotope's tabulated quadrupole moment Q (Stone, IAEA, INDC(NDS)-0833, 2021). A site's number counts its element's sites in the structure's order.", "Spin–orbit coupling is left out, which can move the gradients at and beside Ir. In our tests it moved some heavy elements' by next to nothing, and Bi's in Bi₂Se₃ by over half.", "At Y1, Y2, Se, S1 and S2, a coarser mesh of k-points may change the gradient by up to a quarter, or by 0.04 × 10²¹ V/m² where it is small."], "structure": {"cell": {"a": 6.998, "b": 3.955, "c": 7.026, "beta": 108.98}, "sites": [["Y", "2m", 0.2514, 0, 0.7667], ["Y", "2n", 0.24, 0.5, 0.2321], ["Ir", "1a", 0, 0, 0], ["Se", "1f", 0, 0.5, 0.5], ["S", "1e", 0.5, 0.5, 0], ["S", "1g", 0.5, 0, 0.5]], "relaxed_in": "r²SCAN", "starting_structure": "a calculated one from the Alexandria database"}, "values": {"sites": {"Y1": {"Vzz_1e21_V_per_m2": -3.06, "asymmetry": 0.4}, "Y2": {"Vzz_1e21_V_per_m2": 2.62, "asymmetry": 0.32}, "Ir": {"Vzz_1e21_V_per_m2": -12.7, "asymmetry": 0.06, "Vzz_axis": "along a", "isotope": "191Ir", "quadrupole_coupling_size_MHz": 250, "highest_NQR_line_MHz": 125}, "Se": {"Vzz_1e21_V_per_m2": 3.22, "asymmetry": 0.78}, "S1": {"Vzz_1e21_V_per_m2": -1.78, "asymmetry": 0.55, "isotope": "33S", "quadrupole_coupling_size_MHz": 2.99, "highest_NQR_line_MHz": 1.57}, "S2": {"Vzz_1e21_V_per_m2": 1.38, "asymmetry": 0.25, "isotope": "33S", "quadrupole_coupling_size_MHz": 2.32, "highest_NQR_line_MHz": 1.17}}}, "ground_state": {"method": "r²SCAN", "program": "dft", "energy_above_hull_meV_per_atom": 45, "magnetic_order": "none", "kind_of_order_is_decided_in_this_method": false}, "notes_on_the_results": {"notes": ["By Löwdin's projections in the DFT code, Ir's d orbitals hold 8.21 electrons, and dxy + dx²−y² − (dxz + dyz)/2 − dz² is +0.05, with z along the axis of Vzz. These counts move charge from anions to cations, so they compare only between sites with like neighbours, and to about 0.03 electron. A positive imbalance makes Vzz more positive, but uneven p orbitals, which aren't counted, often outweigh it.", "The gradient at Ir is less sure than the known error says."]}, "run_times": {"this_property": ["r²SCAN single point with electric field gradients (8 atoms, 2,200 k-points): 89 s on 16 vCPUs (Intel Xeon).", "r²SCAN single point with electric field gradients on a coarser k-mesh as a check (8 atoms, 1,008 k-points): 2.1 min on 4 vCPUs (Intel Xeon).", "r²SCAN single point (8 atoms, 480 k-points): 12 s on 16 vCPUs (AMD EPYC).", "Together these used 35 vCPU-minutes."]}}